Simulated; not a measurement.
{"material": "amorphous SiO₂/largely crystalline HfO₂ with an oxide layer of Ti, at 3.6×10¹⁴ cations/cm²", "family": "thinner and thicker dipole layers between amorphous silica and largely crystalline hafnia", "design": {"dopant": "Ti", "codopant": null, "share": 50, "cations": 4}, "added_cations_1e14_per_cm2": {"Ti": 3.63}, "method": "Learned potentials made this structure. NEP89 quenched the two films, and PET-MAD relaxed them, and then, with every mass set to 25 u, melted the middle of the stack at 5000 K, held it at 3200 K for 4.5 ps, cooled it to 1400 K in 9 ps and then to 100 K, and relaxed it. r²SCAN at 500 eV (PAW, Γ point, dipole correction) then relaxed it for up to 12 steps, towards 0.12 eV/Å. Atoms tagged 0 stayed where the potentials put them, and those tagged 2 moved as one body. The undoped stacks' and crystalline oxides' values were calculated beforehand in the DFT code, with the same PAW files. A threshold shift is the vacuum step of a blank, which is the same stack with a layer of HfO₂, less this stack's. The blank's layer has as many cations as this one. What HSE06 adds to the blank is taken from a blank with eight. No cell was tested for whether bonds still join the silica to the hafnia.", "check_against_measurements": "At this dose the method failed its check. With La, Al and Y, mean shifts from the blank were 0.165 V off, where predicting no shift gives 0.166, though the three came out in the measured order. From the stack with no layer, which wasn't the check's zero, they were 0.05 V off. The measured values were interpolated or scaled from other doses, and the other elements and quantities are unchecked at this one. Measured with Ti alone, in other stacks: about +0.25 V for 1 nm of its oxide (Maeng et al., Applied Physics Letters 96, 082905, 2010).", "limits": "There is no silicon channel, gate metal or fixed charge, and the layer was put at the interface by hand. The potentials have no explicit long-range electrostatics. PET-MAD's energies favour large dipoles more than r²SCAN's do, so it probably exaggerates differences between layers. The slab's free faces can set its gap. The melt's height is fixed by an assumed volume for each oxide, which the added thickness mostly repeats.", "note": "This is one small glass. Its step scatters from glass to glass by 0.6 to 1.2 V, depending on the layer, so only the mean of many is a prediction. A state's shares are as the DFT code divides it among the atoms, and another division would give other shares.", "zero_of_the_shifts": "The blank only adds HfO₂ to HfO₂, which should shift nothing, yet its vacuum step lies 0.21 ± 0.05 V from that of the stack with no layer, for an unknown cause. So the zero of these shifts is unsure by about that much, and those from the blank were mostly more negative than the measured ones. This layer's mean shift is negative from the blank and positive from the stack with no layer, so the calculation doesn't show which way it moves a threshold.", "threshold_shift_of_all_cells_V": {"mean": -0.083, "standard_error": 0.065, "cells": 126, "mean_from_the_stack_with_no_layer": 0.122}, "r2SCAN": {"vacuum_step_hafnia_less_silica_eV": -2.129, "slab_gap_eV": 3.487, "highest_filled_state_shares": {"Si": 0.02, "O": 0.95, "Hf": 0.01, "Ti": 0.02}, "lowest_empty_state_shares": {"Si": 0.02, "O": 0.21, "Hf": 0.01, "Ti": 0.76}, "threshold_shift_V": 0.967, "largest_force_left_eV_per_angstrom": 0.106, "dopants": {"Ti": {"effective_coordination_number": 4.08, "oxygen_bond_angstrom": 1.857, "share_of_its_oxygens_on_Si": 0.59, "share_of_its_oxygens_on_Hf": 0.53}}, "Si_O_Si_bridges": 42, "oxygens_on_one_Si": 12, "O_O_bonds": 0}, "structure_from_the_learned_potentials": {"cell_angstrom": [10.5, 10.5, 28.0], "elements": "Si Si O O Si O O Si O Si Si Si O O O O Si Si O O O O Si O O O O O Si O Si O O O O O Si O Si O Si O O O O O O O O O Si O Si Si Si Si O Si O O O O O Si Si O O O O O O Si O Hf O Hf O O O O O O O O O Hf O Hf Hf O O O O O O Hf Hf O Hf Hf O O O O O O Hf Hf O Hf Hf Hf O O Hf O Hf O O Hf O Hf O O Hf Hf O Hf O O O O O O Hf O O O O Hf O Hf O O O Ti Ti O O O Ti O O O O Ti", "tags": "011000010001101000101101010110100101011010111000000101110001111011010101222121111121211212211212111121122221112122212222222212112221112211221111111111111111", "positions_angstrom": [[4.136, 7.156, 6.428], [6.895, 9.556, 11.782], [7.916, 2.941, 11.296], [8.192, 3.64, 8.747], [0.783, 10.255, 6.08], [3.46, 0.611, 9.112], [5.888, 6.121, 8.647], [3.793, 6.465, 11.677], [10.328, 5.417, 8.025], [1.398, 2.364, 6.574], [1.23, 7.497, 5.999], [6.204, 8.602, 14.429], [8.076, 0.034, 12.293], [1.045, 3.868, 6.15], [2.557, 2.867, 10.053], [9.166, 0.664, 8.945], [3.33, 0.616, 7.505], [4.938, 7.411, 9.044], [5.422, 7.403, 15.228], [4.761, 0.127, 6.966], [5.41, 1.845, 13.293], [0.483, 3.938, 15.233], [5.347, 4.935, 7.625], [3.398, 0.965, 11.686], [4.253, 4.158, 8.534], [6.155, 10.06, 15.218], [7.31, 9.97, 7.181], [1.035, 6.266, 10.138], [8.806, 7.175, 10.751], [4.71, 5.647, 6.309], [8.712, 3.885, 10.25], [0.608, 2.029, 7.955], [0.932, 1.259, 5.445], [1.012, 0.806, 10.254], [3.703, 7.352, 7.987], [2.365, 7.13, 12.104], [5.804, 9.42, 7.25], [5.05, 2.767, 10.784], [1.03, 5.346, 14.504], [8.168, 1.87, 6.8], [10.423, 1.656, 9.37], [9.794, 10.191, 6.677], [5.865, 0.192, 11.144], [5.89, 8.84, 12.881], [4.668, 6.199, 13.019], [0.265, 6.257, 5.556], [1.03, 7.616, 7.629], [5.348, 8.243, 6.182], [2.071, 10.156, 7.099], [5.714, 8.797, 8.753], [7.937, 3.423, 7.173], [10.138, 3.054, 10.163], [8.584, 0.428, 7.424], [2.567, 1.262, 10.316], [3.923, 3.726, 10.068], [0.883, 6.524, 11.77], [6.418, 3.913, 6.996], [10.377, 4.962, 6.463], [2.784, 7.264, 5.572], [4.515, 7.424, 10.592], [10.003, 7.403, 11.856], [8.607, 5.498, 10.664], [2.704, 5.31, 14.608], [0.256, 6.779, 8.794], [4.976, 1.428, 11.745], [7.573, 8.219, 11.038], [2.973, 2.084, 6.875], [9.437, 7.584, 9.296], [0.846, 8.879, 5.229], [0.697, 5.336, 12.884], [8.918, 4.305, 6.218], [6.194, 2.683, 14.484], [3.515, 0.338, 22.707], [10.134, 7.335, 21.243], [6.001, 2.086, 20.943], [8.309, 5.486, 18.608], [5.998, 5.585, 20.95], [4.611, 7.255, 19.076], [1.661, 9.036, 17.088], [9.805, 3.786, 19.12], [4.63, 3.928, 19.008], [4.511, 9.081, 17.19], [0.749, 9.084, 20.951], [7.844, 8.337, 14.521], [0.747, 5.586, 20.956], [0.632, 7.207, 17.207], [6.437, 2.12, 16.012], [2.222, 2.086, 22.335], [5.605, 0.345, 17.202], [8.763, 3.834, 22.712], [8.724, 2.091, 20.748], [7.324, 7.29, 18.926], [8.704, 0.756, 14.835], [3.477, 2.093, 20.751], [9.833, 0.312, 19.036], [10.134, 3.836, 21.24], [3.105, 2.075, 18.711], [1.767, 5.511, 17.151], [0.591, 3.888, 17.465], [8.582, 2.052, 18.645], [5.999, 9.085, 20.948], [9.583, 9.321, 16.858], [2.054, 3.873, 19.0], [3.475, 9.084, 20.754], [3.512, 3.835, 22.71], [8.721, 5.585, 20.755], [2.22, 5.584, 22.34], [3.131, 9.045, 18.644], [0.803, 0.771, 15.31], [8.492, 9.015, 18.656], [2.22, 9.084, 22.338], [0.69, 0.298, 17.318], [8.763, 0.338, 22.702], [8.762, 7.335, 22.713], [7.469, 9.084, 22.336], [9.89, 7.542, 18.961], [10.137, 0.336, 21.235], [6.322, 3.834, 22.761], [3.472, 5.585, 20.753], [7.471, 2.086, 22.332], [3.512, 7.335, 22.708], [4.887, 0.336, 21.237], [6.324, 0.337, 22.761], [1.072, 3.834, 22.767], [3.173, 5.566, 18.642], [7.469, 5.584, 22.338], [9.658, 2.211, 16.944], [5.672, 3.838, 17.215], [1.074, 0.336, 22.761], [1.072, 7.338, 22.771], [6.321, 7.336, 22.764], [6.876, 5.575, 17.117], [4.616, 0.32, 19.089], [2.07, 0.283, 18.877], [4.884, 3.835, 21.236], [8.723, 9.082, 20.753], [7.275, 3.579, 18.489], [2.076, 7.29, 18.818], [0.749, 2.087, 20.948], [4.884, 7.333, 21.237], [7.282, 0.566, 18.328], [5.822, 7.322, 17.443], [4.404, 5.607, 16.907], [1.652, 2.138, 17.289], [3.639, 5.026, 10.968], [4.411, 5.7, 14.746], [10.18, 2.023, 14.936], [10.102, 2.133, 13.089], [7.652, 3.014, 13.918], [7.104, 8.944, 17.132], [8.409, 1.837, 12.681], [9.725, 5.567, 17.282], [4.409, 2.055, 17.205], [5.358, 4.06, 14.954], [0.554, 6.718, 15.214], [8.195, 9.722, 15.592]]}, "structure_after_r2SCAN": {"cell_angstrom": [10.5, 10.5, 28.0], "elements": "Si Si O O Si O O Si O Si Si Si O O O O Si Si O O O O Si O O O O O Si O Si O O O O O Si O Si O Si O O O O O O O O O Si O Si Si Si Si O Si O O O O O Si Si O O O O O O Si O Hf O Hf O O O O O O O O O Hf O Hf Hf O O O O O O Hf Hf O Hf Hf O O O O O O Hf Hf O Hf Hf Hf O O Hf O Hf O O Hf O Hf O O Hf Hf O Hf O O O O O O Hf O O O O Hf O Hf O O O Ti Ti O O O Ti O O O O Ti", "tags": "011000010001101000101101010110100101011010111000000101110001111011010101222121111121211212211212111121122221112122212222222212112221112211221111111111111111", "positions_angstrom": [[4.136, 7.156, 6.428], [6.878, 9.498, 11.682], [7.898, 2.885, 11.242], [8.192, 3.64, 8.747], [0.783, 10.255, 6.08], [3.46, 0.611, 9.112], [5.888, 6.121, 8.647], [3.802, 6.438, 11.654], [10.328, 5.417, 8.025], [1.398, 2.364, 6.574], [1.23, 7.497, 5.999], [6.245, 8.504, 14.29], [8.073, -0.052, 12.209], [1.045, 3.868, 6.15], [2.55, 2.849, 10.062], [9.166, 0.664, 8.945], [3.33, 0.616, 7.505], [4.938, 7.411, 9.044], [5.503, 7.3, 15.119], [4.761, 0.127, 6.966], [5.516, 1.755, 13.195], [0.56, 3.818, 15.11], [5.347, 4.935, 7.625], [3.418, 0.936, 11.675], [4.253, 4.158, 8.534], [6.255, 9.954, 15.089], [7.31, 9.97, 7.181], [1.068, 6.267, 10.112], [8.817, 7.122, 10.755], [4.71, 5.647, 6.309], [8.72, 3.858, 10.239], [0.608, 2.029, 7.955], [0.932, 1.259, 5.445], [1.012, 0.784, 10.252], [3.703, 7.352, 7.987], [2.38, 7.092, 12.111], [5.804, 9.42, 7.25], [5.053, 2.73, 10.735], [1.117, 5.214, 14.381], [8.168, 1.87, 6.8], [10.433, 1.64, 9.363], [9.794, 10.191, 6.677], [5.876, 0.145, 11.027], [5.851, 8.808, 12.775], [4.741, 6.176, 12.951], [0.265, 6.257, 5.556], [1.03, 7.616, 7.629], [5.348, 8.243, 6.182], [2.071, 10.156, 7.099], [5.714, 8.797, 8.753], [7.937, 3.423, 7.173], [10.144, 3.031, 10.167], [8.584, 0.428, 7.424], [2.565, 1.243, 10.318], [3.917, 3.704, 10.054], [0.907, 6.482, 11.738], [6.418, 3.913, 6.996], [10.377, 4.962, 6.463], [2.784, 7.264, 5.572], [4.499, 7.421, 10.581], [10.02, 7.345, 11.856], [8.613, 5.453, 10.684], [2.791, 5.133, 14.475], [0.256, 6.779, 8.794], [5.003, 1.374, 11.661], [7.562, 8.14, 11.003], [2.973, 2.084, 6.875], [9.435, 7.557, 9.307], [0.846, 8.879, 5.229], [0.746, 5.227, 12.778], [8.918, 4.305, 6.218], [6.298, 2.588, 14.374], [3.582, 0.218, 22.553], [10.202, 7.215, 21.09], [6.068, 1.966, 20.79], [8.398, 5.376, 18.452], [6.065, 5.465, 20.797], [4.682, 7.138, 18.926], [1.76, 8.92, 16.943], [9.883, 3.66, 18.968], [4.711, 3.813, 18.859], [4.616, 8.974, 17.055], [0.816, 8.964, 20.798], [7.88, 8.211, 14.312], [0.814, 5.466, 20.803], [0.722, 7.093, 17.071], [6.535, 2.018, 15.896], [2.289, 1.966, 22.182], [5.707, 0.239, 17.05], [8.83, 3.714, 22.558], [8.791, 1.971, 20.594], [7.399, 7.177, 18.784], [8.806, 0.616, 14.737], [3.544, 1.973, 20.598], [9.92, 0.195, 18.885], [10.201, 3.716, 21.087], [3.195, 1.961, 18.555], [1.857, 5.39, 17.008], [0.682, 3.766, 17.323], [8.667, 1.93, 18.492], [6.066, 8.965, 20.794], [9.688, 9.177, 16.708], [2.133, 3.756, 18.855], [3.542, 8.964, 20.601], [3.58, 3.715, 22.556], [8.788, 5.465, 20.602], [2.288, 5.464, 22.186], [3.218, 8.931, 18.489], [0.915, 0.652, 15.16], [8.58, 8.895, 18.5], [2.287, 8.964, 22.185], [0.779, 0.178, 17.172], [8.83, 0.218, 22.548], [8.829, 7.215, 22.56], [7.537, 8.964, 22.182], [9.96, 7.408, 18.818], [10.205, 0.216, 21.081], [6.389, 3.714, 22.608], [3.539, 5.465, 20.6], [7.538, 1.966, 22.178], [3.579, 7.215, 22.555], [4.954, 0.216, 21.084], [6.391, 0.217, 22.608], [1.139, 3.714, 22.614], [3.252, 5.454, 18.493], [7.536, 5.464, 22.185], [9.755, 2.077, 16.803], [5.766, 3.728, 17.079], [1.142, 0.216, 22.608], [1.139, 7.218, 22.618], [6.388, 7.216, 22.61], [6.969, 5.463, 16.974], [4.699, 0.206, 18.94], [2.152, 0.169, 18.73], [4.951, 3.715, 21.082], [8.791, 8.962, 20.6], [7.364, 3.458, 18.332], [2.149, 7.174, 18.679], [0.817, 1.967, 20.794], [4.951, 7.213, 21.084], [7.38, 0.429, 18.179], [5.909, 7.208, 17.3], [4.496, 5.499, 16.766], [1.744, 2.018, 17.142], [3.639, 4.996, 10.965], [4.487, 5.591, 14.641], [10.277, 1.885, 14.788], [10.17, 2.005, 12.949], [7.776, 2.903, 13.853], [7.222, 8.802, 16.964], [8.457, 1.75, 12.557], [9.814, 5.451, 17.136], [4.499, 1.944, 17.061], [5.47, 3.969, 14.818], [0.668, 6.597, 15.086], [8.303, 9.556, 15.426]]}, "run_times": ["melt and quench of 2 cells with the learned potential PET-MAD, 64 runs (156 atoms): 2,020 to 5,730 s each on 4 vCPUs (AMD EPYC, Intel Xeon).", "r²SCAN relaxation, 128 runs (156 atoms): 102 to 724 s each on 16 vCPUs (AMD EPYC, Intel Xeon).", "HSE06 single point, 4 runs (156 atoms): 364 to 575 s each on 16 vCPUs (AMD EPYC)."]}